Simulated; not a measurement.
{"formula": "LaPd2PtSi", "space_group": "I4mm", "property": "electric field gradients and quadrupole couplings", "method": {"name": "r²SCAN", "program": "our DFT code", "known_error": "These runs use's own PAW data, which differ from the ground state's."}, "notes": ["The gradients are for atoms at rest. Vzz is the tensor's principal value of largest size. A coupling is the size of eQVzz/h, for the isotope's tabulated quadrupole moment Q (Stone, IAEA, INDC(NDS)-0833, 2021).", "Spin–orbit coupling is left out, which can move the gradients at and beside Pt. In our tests it moved some heavy elements' by next to nothing, and Bi's in Bi₂Se₃ by over half.", "We haven't compared a gradient at Pt with measurement, so the known error doesn't cover it."], "caution": "Some of these results are doubtful; see the notes after them.", "structure": {"cell": {"a": 4.138, "c": 10.933}, "sites": [["La", "2a", 0, 0, 0], ["Pd", "4b", 0, 0.5, 0.2518], ["Pt", "2a", 0, 0, 0.5781], ["Si", "2a", 0, 0, 0.3642]], "relaxed_in": "r²SCAN", "starting_structure": "a guess, made by putting other elements into another crystal's structure, and relaxing or resizing it with learned potentials"}, "values": {"sites": {"La": {"Vzz_1e21_V_per_m2": 3.2, "asymmetry": 0.0, "isotope": "139La", "quadrupole_coupling_size_MHz": 15.9, "highest_NQR_line_MHz": 3.41}, "Pd": {"Vzz_1e21_V_per_m2": -3.61, "asymmetry": 0.47, "isotope": "105Pd", "quadrupole_coupling_size_MHz": 57.6, "highest_NQR_line_MHz": 16.6}, "Pt": {"Vzz_1e21_V_per_m2": -29.2, "asymmetry": 0.0, "Vzz_axis": "along c (towards a neighbouring Si)"}, "Si": {"Vzz_1e21_V_per_m2": -2.54, "asymmetry": 0.0}}}, "ground_state": {"method": "r²SCAN", "program": "our DFT code", "energy_above_hull_meV_per_atom": 0, "magnetic_order": "none"}, "notes_on_the_results": {"notes": ["By Löwdin's projections in our DFT code, Pt's d orbitals hold 9.01 electrons, and dxy + dx²−y² − (dxz + dyz)/2 − dz² is +0.10, with z along the axis of Vzz. These counts move charge from anions to cations, so they compare only between sites with like neighbours, and to about 0.03 electron. A positive imbalance makes Vzz more positive, but uneven p orbitals, which aren't counted, often outweigh it.", "The gradient at Pd and Pt is what is left of large parts that cancel. In our repeats of gradients over 0.3 × 10²¹ V/m² that passed our other checks, our DFT code's and VASP's sizes differed by over a quarter at 3 of 36 sites of Pd.", "At La, Pd and Si, a coarser mesh of k-points may change the gradient by up to a quarter, or by 0.04 × 10²¹ V/m² where it is small."]}, "run_times": {"this_property": ["Our DFT code, r²SCAN single point with electric field gradients (5 atoms, 4,000 k-points): 39 s on 4 vCPUs (Intel Xeon).", "Our DFT code, r²SCAN single point with electric field gradients on a coarser k-mesh as a check (5 atoms, 1,944 k-points): 55 s on 4 vCPUs (Intel Xeon).", "Our DFT code, r²SCAN single point (5 atoms, 864 k-points): 18 s on 4 vCPUs (AMD EPYC).", "Together these used 7.5 vCPU-minutes."]}}